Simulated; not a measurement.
{"material": "Ni₃Ge on β-Ga₂O₃(001)", "family": "contacts to zinc oxide and gallium oxide", "design": {"semiconductor": "beta-Ga2O3", "face": "(001)", "contact": "Ni3Ge"}, "name": "Ni₃Ge on β-Ga₂O₃(001)", "semiconductor": "beta-Ga2O3", "semiconductor_face": "(001)", "contact": "Ni3Ge", "contact_structure": "Cu₃Au type", "contact_space_group": "Pm-3m", "spin": "none, so any magnetic order is left out", "terminating_element": null, "segregated_element": null, "method": "Periodic cells of alternating semiconductor and contact, each with two interfaces and its own orientation of the contact, which takes the strain. The learned potential PET-MAD chose each cell's endings and arrangement. The DFT code then relaxed all but the semiconductor's middle in r²SCAN (PAW, 480 eV). A barrier joins r²SCAN's Fermi level to the bulk's HSE06 band edges through the electrostatic potential in that middle. It and the interface energy are means of the cell's two interfaces. The interface energy is against the bulk semiconductor and the strained contact, whose strain energy is the learned potential's, at the chemical potentials given, which are in the middle of any range that is left free, and against the pure element for any added atoms. That with no reservoir has each cell at the potentials that favour it least, of those that the two crystals allow. A relaxation has settled once its forces are under 0.12 eV/Å and the next step promises under 0.03 eV, or once they are under 0.35 eV/Å and two steps have gained under 0.03 eV.", "check_against_measurements": {"summary": "This method failed its comparison with measurements on such contacts. Against published electron barriers of 28 contacts on ZnO and β-Ga₂O₃, it was 0.57 eV off (root mean square), and 0.28 eV too low on average. The difference between two contacts was 0.75 eV off, which is worse than the 0.25 eV of predicting none, as it makes barriers vary with the metal far more than measured ones do. Compounds and interface energies are unchecked. That comparison came before the search was made to favour stoichiometric faces, and a rerun of most of its cases was still worse than predicting none. The calculated gaps of ZnO and β-Ga₂O₃ are only 2.50 and 4.19 eV, against a measured 3.35 (as quoted in Allen's thesis, University of Canterbury, 2008) and 4.88 (as quoted by Mock et al., Physical Review B 96, 245205, 2017), so hole barriers are probably too low. So these values are this method's, and aren't known to be a real contact's.", "properties": {}}, "notes": ["with one cell, the barrier is that of the arrangement found, and another search could give a different one", "every interface is clean and at 0 K; the search lets the outer 3 to 4 Å of each crystal mix, which for a reactive metal can take up most or all of the contact, as that may be only 11 Å thick", "the search is short and can miss the lowest arrangement, and the barriers have no image lowering or band bending", "the k-mesh is shifted to leave out the zone's centre, so states at a band's very edge aren't sampled; a negative barrier means that the Fermi level lies in the band, and its size is rough", "in choosing the cells, any more or less O than a stoichiometric face has was priced at whichever end of the semiconductor's range of chemical potentials favours it least"], "caution": "Some of these results are doubtful; see the notes after them.", "electron_barrier_eV": 0.98, "hole_barrier_eV": 3.21, "hse06_band_gap_eV": 4.19, "interface_energy_J_per_m2": 2.07, "interface_energy_with_no_reservoir_J_per_m2": 2.24, "values_are": "means over the cells", "cells_without_a_result": 0, "barrier_standard_error_eV": 0.27, "barrier_standard_error_is": "from the 0.27 eV by which such a contact's cells usually scatter", "chemical_potentials_against_the_elements_eV": {"Ga": -2.61, "O": -1.74, "Ni": -0.16, "Ge": -0.49}, "cells": [{"contact_face": "(110)", "contact_strains_percent": [6.3, -0.8], "area_angstrom2": 74.5, "formula": "Ga64Ge25Ni65O96", "electron_barrier_eV": 0.98, "hole_barrier_eV": 3.21, "interface_energy_J_per_m2": 2.07, "k_mesh": [4, 2, 1], "largest_force_eV_per_angstrom": 0.017, "relaxation_settled": true, "thickest_mixed_layer_angstrom": 0.0, "contact_atoms": 90, "contact_atoms_over_3.6_angstrom_from_the_semiconductors": 58, "structure_from_the_learned_potential": {"lattice_angstrom": [[-1.519, 6.128, 0.0], [-12.153, 0.0, 0.0], [-3.412, -0.178, 37.155]], "species": ["Ni", "Ni", "Ni", "Ge", "Ge", "Ge", "Ge", "Ni", "Ni", "Ni", "Ni", "Ni", "Ni", "Ni", "Ni", "Ni", "Ge", "Ni", "Ge", "Ge", "Ni", "Ni", "Ge", "Ni", "Ni", "O", "O", "O", "O", "Ga", "Ga", "Ga", "Ga", "O", "O", "O", "O", "Ga", "Ga", "Ga", "Ga", "O", "O", "O", "O", "O", "O", "O", "O", "Ga", "Ga", "Ga", "Ga", "O", "O", "O", "O", "Ga", "Ga", "Ga", "Ga", "O", "O", "O", "O", "O", "O", "O", "O", "Ga", "Ga", "Ga", "Ga", "O", "O", "O", "O", "Ga", "Ga", "Ga", "Ga", "O", "O", "O", "O", "O", "O", "O", "O", "Ga", "Ga", "Ga", "Ga", "O", "O", "O", "O", "Ga", "Ga", "Ga", "Ga", "O", "O", "O", "O", "O", "O", "O", "O", "Ga", "Ga", "Ga", "Ga", "O", "O", "O", "O", "Ga", "Ga", "Ga", "Ga", "O", "O", "O", "O", "O", "O", "O", "O", "Ga", "Ga", "Ga", "Ga", "O", "O", "O", "O", "Ga", "Ga", "Ga", "Ga", "O", "O", "O", "O", "O", "O", "O", "O", "Ga", "Ga", "Ga", "Ga", "O", "O", "O", "O", "Ga", "Ga", "Ga", "Ga", "O", "O", "O", "O", "O", "O", "O", "O", "Ga", "Ga", "Ga", "Ga", "O", "O", "O", "O", "Ga", "Ga", "Ga", "Ga", "O", "O", "O", "O", "Ge", "Ni", "Ni", "Ge", "Ni", "Ge", "Ge", "Ge", "Ni", "Ni", "Ni", "Ni", "Ni", "Ni", "Ni", "Ni", "Ni", "Ni", "Ge", "Ni", "Ge", "Ge", "Ni", "Ni", "Ge", "Ni", "Ni", "Ni", "Ni", "Ni", "Ni", "Ni", "Ni", "Ge", "Ge", "Ge", "Ge", "Ni", "Ni", "Ni", "Ni", "Ni", "Ni", "Ni", "Ni", "Ni", "Ni", "Ni", "Ni", "Ge", "Ge", "Ge", "Ge", "Ni", "Ni", "Ni", "Ni", "Ni", "Ni", "Ni", "Ni", "Ni", "Ni", "Ni", "Ni"], "cartesian_positions_angstrom": [[-10.893, 3.173, -15.003], [-4.073, 0.167, -14.884], [-7.439, 1.605, -14.898], [-6.521, 3.941, -14.884], [-9.835, 5.435, -14.865], [-11.912, 0.943, -14.779], [-3.162, 2.527, -14.697], [-2.193, 4.786, -14.682], [-11.967, 5.224, -13.952], [-8.705, 3.549, -13.772], [-9.478, 1.29, -13.56], [-7.74, 5.85, -13.613], [-1.952, 0.708, -13.561], [-5.331, 2.085, -13.503], [-0.839, 2.972, -13.401], [-4.542, 4.51, -13.335], [-10.768, 3.175, -12.659], [-11.588, 0.859, -12.447], [-7.438, 1.484, -12.436], [-4.189, 0.29, -12.447], [-6.77, 3.821, -12.398], [-3.153, 2.701, -12.297], [-2.555, 5.105, -12.159], [-9.233, 4.842, -11.88], [-12.362, 4.702, -11.704], [-7.594, 0.311, -10.792], [-10.696, 0.172, -10.713], [-4.512, 0.143, -10.656], [-1.464, -0.007, -10.634], [-4.629, 3.408, -10.381], [-7.652, 3.445, -10.234], [-1.438, 3.369, -10.175], [-10.665, 3.412, -10.097], [-3.009, 2.35, -10.108], [-9.142, 2.383, -9.824], [-6.091, 2.401, -9.826], [-12.139, 2.306, -9.757], [-9.146, 0.509, -9.496], [-6.065, 0.517, -9.463], [-3.005, 0.435, -9.477], [-12.149, 0.425, -9.414], [-4.565, 4.64, -8.914], [-7.62, 4.743, -8.862], [-10.631, 4.756, -8.814], [-1.512, 4.652, -8.774], [-7.602, 0.648, -8.13], [-4.533, 0.62, -8.125], [-1.543, 0.607, -8.109], [-10.635, 0.618, -8.082], [-6.074, 4.825, -7.451], [-3.043, 4.802, -7.428], [-9.111, 4.876, -7.407], [-12.159, 4.851, -7.372], [-3.036, 2.898, -7.178], [-9.124, 2.962, -7.11], [-6.08, 2.934, -7.11], [-12.152, 2.944, -7.076], [-4.563, 1.947, -6.798], [-7.607, 1.971, -6.794], [-10.631, 1.964, -6.777], [-1.514, 1.942, -6.787], [-1.54, 5.217, -6.259], [-10.63, 5.232, -6.258], [-7.583, 5.215, -6.277], [-4.556, 5.173, -6.292], [-10.632, 1.474, -5.024], [-7.597, 1.481, -5.036], [-4.555, 1.481, -5.035], [-1.524, 1.474, -5.029], [-1.519, 4.751, -4.484], [-10.634, 4.751, -4.484], [-7.596, 4.751, -4.484], [-4.557, 4.751, -4.484], [-12.153, 3.757, -4.196], [-9.115, 3.757, -4.196], [-6.076, 3.757, -4.196], [-3.038, 3.757, -4.196], [-12.153, 1.848, -3.866], [-9.115, 1.848, -3.866], [-6.076, 1.848, -3.866], [-3.038, 1.848, -3.866], [-1.519, 6.085, -3.178], [-10.634, 6.085, -3.178], [-7.596, 6.085, -3.178], [-4.557, 6.085, -3.178], [-10.634, 2.013, -2.462], [-7.596, 2.013, -2.462], [-4.557, 2.013, -2.462], [-1.519, 2.013, -2.462], [-10.634, 0.123, -1.775], [-7.596, 0.123, -1.775], [-4.557, 0.123, -1.775], [-1.519, 0.123, -1.775], [-12.153, 4.341, -1.445], [-9.115, 4.341, -1.445], [-6.076, 4.341, -1.445], [-3.038, 4.341, -1.445], [-10.634, 3.348, -1.156], [-7.596, 3.348, -1.156], [-4.557, 3.348, -1.156], [-1.519, 3.348, -1.156], [-12.153, 0.476, -0.616], [-9.115, 0.476, -0.616], [-6.076, 0.476, -0.616], [-3.038, 0.476, -0.616], [-10.634, 2.88, 0.616], [-7.596, 2.88, 0.616], [-4.557, 2.88, 0.616], [-1.519, 2.88, 0.616], [-12.153, 0.008, 1.156], [-9.115, 0.008, 1.156], [-6.076, 0.008, 1.156], [-3.038, 0.008, 1.156], [-12.153, 5.143, 1.445], [-9.115, 5.143, 1.445], [-6.076, 5.143, 1.445], [-3.038, 5.143, 1.445], [-12.153, 3.233, 1.775], [-9.115, 3.233, 1.775], [-6.076, 3.233, 1.775], [-3.038, 3.233, 1.775], [-12.153, 1.343, 2.462], [-9.115, 1.343, 2.462], [-6.076, 1.343, 2.462], [-3.038, 1.343, 2.462], [-10.634, 3.399, 3.178], [-7.596, 3.399, 3.178], [-4.557, 3.399, 3.178], [-1.519, 3.399, 3.178], [-10.634, 1.509, 3.866], [-7.596, 1.509, 3.866], [-4.557, 1.509, 3.866], [-1.519, 1.509, 3.866], [-12.153, 5.727, 4.196], [-9.115, 5.727, 4.196], [-6.076, 5.727, 4.196], [-3.038, 5.727, 4.196], [-10.634, 4.734, 4.484], [-7.596, 4.734, 4.484], [-4.557, 4.734, 4.484], [-1.519, 4.734, 4.484], [-12.153, 1.876, 5.013], [-9.115, 1.879, 5.03], [-6.074, 1.882, 5.046], [-3.038, 1.879, 5.022], [-10.617, 4.306, 6.285], [-7.607, 4.286, 6.288], [-4.572, 4.277, 6.275], [-1.51, 4.282, 6.253], [-12.153, 1.367, 6.751], [-3.051, 1.377, 6.768], [-9.102, 1.4, 6.787], [-6.066, 1.431, 6.825], [-7.58, 0.442, 7.133], [-4.565, 0.408, 7.106], [-10.624, 0.43, 7.128], [-1.529, 0.413, 7.127], [-3.04, 4.63, 7.382], [-12.135, 4.652, 7.416], [-6.091, 4.635, 7.436], [-9.115, 4.68, 7.464], [-12.148, 2.708, 8.036], [-3.047, 2.728, 8.057], [-9.105, 2.735, 8.105], [-6.081, 2.754, 8.173], [-1.517, 4.779, 8.748], [-4.569, 4.777, 8.868], [-10.621, 4.816, 8.906], [-7.581, 4.782, 8.898], [-1.581, 2.836, 9.336], [-10.613, 2.846, 9.372], [-7.596, 2.882, 9.504], [-4.528, 2.933, 9.59], [-7.573, 0.989, 9.894], [-4.574, 1.05, 9.798], [-1.502, 0.92, 9.958], [-10.6, 0.955, 9.985], [-13.638, 5.991, 10.142], [-4.62, 6.092, 10.207], [-7.538, 6.09, 10.274], [-10.576, 6.069, 10.424], [-12.182, 3.238, 10.446], [-2.955, 3.249, 10.644], [-9.171, 3.215, 10.645], [-6.096, 3.223, 10.892], [-12.48, 2.436, 11.976], [-5.94, 4.977, 12.005], [-8.632, 6.036, 12.423], [-9.478, 3.63, 12.39], [-2.469, 3.015, 12.475], [-6.364, 2.264, 12.567], [-13.394, 5.33, 12.534], [-3.154, 0.73, 12.742], [-10.693, 1.396, 12.858], [-10.881, 5.503, 13.033], [-8.458, 1.755, 13.636], [-7.573, 4.108, 13.713], [-5.221, 0.37, 13.777], [-0.992, 1.129, 13.768], [-3.472, 4.978, 13.665], [-4.425, 2.694, 13.867], [-12.152, 3.604, 13.837], [-9.87, 3.731, 14.853], [-5.559, 4.579, 14.961], [-13.366, 5.426, 14.923], [-8.949, 6.036, 14.931], [-2.161, 3.057, 14.956], [-3.095, 0.75, 15.107], [-6.495, 2.234, 15.096], [-10.902, 1.545, 15.106], [-4.351, 2.609, 16.337], [-3.379, 4.882, 16.102], [-7.755, 4.155, 16.21], [-5.286, 0.313, 16.217], [-11.112, 5.692, 15.972], [-8.706, 1.862, 16.162], [-0.915, 1.089, 16.265], [-12.1, 3.418, 16.199], [-6.513, 2.278, 17.496], [-9.904, 3.786, 17.364], [-13.324, 5.316, 17.379], [-3.111, 0.746, 17.51], [-5.561, 4.574, 17.43], [-8.98, 6.09, 17.39], [-10.87, 1.473, 17.46], [-2.145, 3.022, 17.392], [-5.282, 0.411, 18.652], [-4.32, 2.754, 18.81], [-8.676, 1.877, 18.633], [-7.73, 4.209, 18.695], [-12.091, 3.426, 18.593], [-11.15, 5.688, 18.546], [-3.334, 5.024, 18.503], [-0.888, 1.157, 18.731], [-8.986, 6.088, 19.85], [-10.846, 1.446, 19.857], [-2.114, 3.007, 19.796], [-5.638, 4.577, 19.93], [-6.533, 2.258, 19.945], [-9.911, 3.775, 19.83], [-13.341, 5.292, 19.843], [-3.112, 0.744, 19.927], [-7.77, 4.138, 21.221], [-5.304, 0.286, 21.106], [-11.149, 5.642, 21.035], [-8.703, 1.855, 21.109], [-0.952, 0.932, 21.182], [-12.095, 3.276, 20.983], [-4.455, 2.577, 21.29], [-3.475, 4.791, 20.873]]}, "structure_relaxed_in_r2scan": {"lattice_angstrom": [[-1.519, 6.128, 0.0], [-12.153, 0.0, 0.0], [-3.425, -0.144, 37.166]], "species": ["Ni", "Ni", "Ni", "Ge", "Ge", "Ge", "Ge", "Ni", "Ni", "Ni", "Ni", "Ni", "Ni", "Ni", "Ni", "Ni", "Ge", "Ni", "Ge", "Ge", "Ni", "Ni", "Ge", "Ni", "Ni", "O", "O", "O", "O", "Ga", "Ga", "Ga", "Ga", "O", "O", "O", "O", "Ga", "Ga", "Ga", "Ga", "O", "O", "O", "O", "O", "O", "O", "O", "Ga", "Ga", "Ga", "Ga", "O", "O", "O", "O", "Ga", "Ga", "Ga", "Ga", "O", "O", "O", "O", "O", "O", "O", "O", "Ga", "Ga", "Ga", "Ga", "O", "O", "O", "O", "Ga", "Ga", "Ga", "Ga", "O", "O", "O", "O", "O", "O", "O", "O", "Ga", "Ga", "Ga", "Ga", "O", "O", "O", "O", "Ga", "Ga", "Ga", "Ga", "O", "O", "O", "O", "O", "O", "O", "O", "Ga", "Ga", "Ga", "Ga", "O", "O", "O", "O", "Ga", "Ga", "Ga", "Ga", "O", "O", "O", "O", "O", "O", "O", "O", "Ga", "Ga", "Ga", "Ga", "O", "O", "O", "O", "Ga", "Ga", "Ga", "Ga", "O", "O", "O", "O", "O", "O", "O", "O", "Ga", "Ga", "Ga", "Ga", "O", "O", "O", "O", "Ga", "Ga", "Ga", "Ga", "O", "O", "O", "O", "O", "O", "O", "O", "Ga", "Ga", "Ga", "Ga", "O", "O", "O", "O", "Ga", "Ga", "Ga", "Ga", "O", "O", "O", "O", "Ge", "Ni", "Ni", "Ge", "Ni", "Ge", "Ge", "Ge", "Ni", "Ni", "Ni", "Ni", "Ni", "Ni", "Ni", "Ni", "Ni", "Ni", "Ge", "Ni", "Ge", "Ge", "Ni", "Ni", "Ge", "Ni", "Ni", "Ni", "Ni", "Ni", "Ni", "Ni", "Ni", "Ge", "Ge", "Ge", "Ge", "Ni", "Ni", "Ni", "Ni", "Ni", "Ni", "Ni", "Ni", "Ni", "Ni", "Ni", "Ni", "Ge", "Ge", "Ge", "Ge", "Ni", "Ni", "Ni", "Ni", "Ni", "Ni", "Ni", "Ni", "Ni", "Ni", "Ni", "Ni"], "cartesian_positions_angstrom": [[-10.864, 3.159, -15.016], [-4.049, 0.145, -14.894], [-7.411, 1.588, -14.901], [-6.49, 3.932, -14.9], [-9.813, 5.427, -14.9], [-11.898, 0.927, -14.766], [-3.14, 2.504, -14.725], [-2.163, 4.769, -14.74], [-11.953, 5.204, -13.964], [-8.667, 3.52, -13.731], [-9.483, 1.29, -13.6], [-7.717, 5.827, -13.628], [-1.936, 0.675, -13.598], [-5.3, 2.051, -13.537], [-0.83, 2.954, -13.435], [-4.511, 4.512, -13.363], [-10.769, 3.184, -12.68], [-11.583, 0.878, -12.401], [-7.43, 1.452, -12.465], [-4.173, 0.277, -12.444], [-6.696, 3.777, -12.415], [-3.151, 2.692, -12.346], [-2.532, 5.105, -12.161], [-9.216, 4.828, -11.865], [-12.363, 4.673, -11.699], [-7.611, 0.299, -10.76], [-10.692, 0.162, -10.702], [-4.512, 0.168, -10.648], [-1.452, -0.011, -10.613], [-4.611, 3.38, -10.392], [-7.67, 3.48, -10.268], [-1.442, 3.366, -10.166], [-10.674, 3.431, -10.11], [-3.006, 2.354, -10.01], [-9.148, 2.404, -9.82], [-6.116, 2.423, -9.838], [-12.132, 2.316, -9.719], [-9.149, 0.524, -9.502], [-6.074, 0.533, -9.474], [-2.999, 0.44, -9.481], [-12.147, 0.431, -9.41], [-4.565, 4.646, -8.901], [-7.622, 4.752, -8.849], [-10.636, 4.762, -8.795], [-1.509, 4.66, -8.744], [-7.601, 0.661, -8.116], [-4.542, 0.631, -8.117], [-1.543, 0.612, -8.09], [-10.631, 0.631, -8.074], [-6.074, 4.838, -7.468], [-3.044, 4.815, -7.432], [-9.111, 4.893, -7.419], [-12.159, 4.866, -7.378], [-3.036, 2.917, -7.124], [-9.123, 2.979, -7.085], [-6.078, 2.948, -7.092], [-12.153, 2.959, -7.04], [-4.564, 1.955, -6.8], [-7.607, 1.986, -6.799], [-10.629, 1.978, -6.781], [-1.514, 1.952, -6.787], [-1.538, 5.228, -6.243], [-10.629, 5.235, -6.247], [-7.583, 5.212, -6.268], [-4.56, 5.177, -6.282], [-10.631, 1.491, -5.018], [-7.597, 1.5, -5.029], [-4.556, 1.493, -5.026], [-1.523, 1.488, -5.018], [-1.519, 4.751, -4.484], [-10.634, 4.751, -4.484], [-7.596, 4.751, -4.484], [-4.557, 4.751, -4.484], [-12.153, 3.757, -4.196], [-9.115, 3.757, -4.196], [-6.076, 3.757, -4.196], [-3.038, 3.757, -4.196], [-12.153, 1.848, -3.866], [-9.115, 1.848, -3.866], [-6.076, 1.848, -3.866], [-3.038, 1.848, -3.866], [-1.519, 6.085, -3.178], [-10.634, 6.085, -3.178], [-7.596, 6.085, -3.178], [-4.557, 6.085, -3.178], [-10.634, 2.013, -2.462], [-7.596, 2.013, -2.462], [-4.557, 2.013, -2.462], [-1.519, 2.013, -2.462], [-10.634, 0.123, -1.775], [-7.596, 0.123, -1.775], [-4.557, 0.123, -1.775], [-1.519, 0.123, -1.775], [-12.153, 4.341, -1.445], [-9.115, 4.341, -1.445], [-6.076, 4.341, -1.445], [-3.038, 4.341, -1.445], [-10.634, 3.348, -1.156], [-7.596, 3.348, -1.156], [-4.557, 3.348, -1.156], [-1.519, 3.348, -1.156], [-12.153, 0.476, -0.616], [-9.115, 0.476, -0.616], [-6.076, 0.476, -0.616], [-3.038, 0.476, -0.616], [-10.634, 2.88, 0.616], [-7.596, 2.88, 0.616], [-4.557, 2.88, 0.616], [-1.519, 2.88, 0.616], [-12.153, 0.008, 1.156], [-9.115, 0.008, 1.156], [-6.076, 0.008, 1.156], [-3.038, 0.008, 1.156], [-12.153, 5.143, 1.445], [-9.115, 5.143, 1.445], [-6.076, 5.143, 1.445], [-3.038, 5.143, 1.445], [-12.153, 3.233, 1.775], [-9.115, 3.233, 1.775], [-6.076, 3.233, 1.775], [-3.038, 3.233, 1.775], [-12.153, 1.343, 2.462], [-9.115, 1.343, 2.462], [-6.076, 1.343, 2.462], [-3.038, 1.343, 2.462], [-10.634, 3.399, 3.178], [-7.596, 3.399, 3.178], [-4.557, 3.399, 3.178], [-1.519, 3.399, 3.178], [-10.634, 1.509, 3.866], [-7.596, 1.509, 3.866], [-4.557, 1.509, 3.866], [-1.519, 1.509, 3.866], [-12.153, 5.727, 4.196], [-9.115, 5.727, 4.196], [-6.076, 5.727, 4.196], [-3.038, 5.727, 4.196], [-10.634, 4.734, 4.484], [-7.596, 4.734, 4.484], [-4.557, 4.734, 4.484], [-1.519, 4.734, 4.484], [-12.154, 1.86, 5.005], [-9.115, 1.863, 5.024], [-6.074, 1.864, 5.038], [-3.039, 1.862, 5.012], [-10.616, 4.3, 6.275], [-7.611, 4.284, 6.279], [-4.574, 4.271, 6.262], [-1.507, 4.272, 6.239], [-12.154, 1.354, 6.754], [-3.054, 1.358, 6.766], [-9.104, 1.395, 6.796], [-6.069, 1.415, 6.828], [-7.584, 0.427, 7.11], [-4.569, 0.389, 7.084], [-10.624, 0.414, 7.094], [-1.53, 0.394, 7.091], [-3.038, 4.612, 7.383], [-12.13, 4.642, 7.426], [-6.094, 4.616, 7.444], [-9.12, 4.668, 7.483], [-12.146, 2.698, 8.023], [-3.048, 2.712, 8.036], [-9.107, 2.727, 8.107], [-6.086, 2.739, 8.158], [-1.516, 4.77, 8.722], [-4.565, 4.765, 8.843], [-10.629, 4.805, 8.896], [-7.587, 4.775, 8.885], [-1.578, 2.824, 9.319], [-10.619, 2.838, 9.385], [-7.596, 2.876, 9.519], [-4.533, 2.915, 9.586], [-7.577, 0.985, 9.885], [-4.575, 1.03, 9.789], [-1.5, 0.911, 9.912], [-10.615, 0.948, 9.936], [-13.641, 5.968, 10.147], [-4.613, 6.082, 10.198], [-7.548, 6.081, 10.294], [-10.591, 6.104, 10.463], [-12.194, 3.21, 10.447], [-2.949, 3.229, 10.604], [-9.18, 3.202, 10.656], [-6.098, 3.214, 10.852], [-12.541, 2.431, 11.983], [-5.959, 4.966, 11.981], [-8.664, 6.031, 12.432], [-9.489, 3.648, 12.399], [-2.518, 2.998, 12.456], [-6.367, 2.294, 12.578], [-13.433, 5.303, 12.511], [-3.176, 0.703, 12.75], [-10.727, 1.405, 12.867], [-10.918, 5.515, 13.039], [-8.488, 1.786, 13.654], [-7.581, 4.116, 13.718], [-5.251, 0.36, 13.773], [-0.992, 1.115, 13.781], [-3.466, 4.964, 13.665], [-4.431, 2.658, 13.903], [-12.104, 3.562, 13.836], [-9.86, 3.746, 14.875], [-5.552, 4.563, 14.968], [-13.324, 5.42, 14.878], [-8.958, 6.059, 14.937], [-2.157, 3.05, 14.94], [-3.086, 0.746, 15.115], [-6.507, 2.246, 15.101], [-10.896, 1.564, 15.124], [-4.34, 2.62, 16.354], [-3.349, 4.885, 16.084], [-7.749, 4.171, 16.211], [-5.281, 0.333, 16.19], [-11.109, 5.703, 15.956], [-8.708, 1.869, 16.186], [-0.89, 1.092, 16.26], [-12.098, 3.431, 16.217], [-6.514, 2.292, 17.498], [-9.898, 3.797, 17.369], [-13.32, 5.322, 17.36], [-3.105, 0.759, 17.519], [-5.554, 4.59, 17.421], [-8.972, 6.094, 17.381], [-10.865, 1.479, 17.476], [-2.13, 3.025, 17.386], [-5.277, 0.419, 18.626], [-4.315, 2.747, 18.814], [-8.671, 1.879, 18.652], [-7.719, 4.216, 18.696], [-12.082, 3.42, 18.624], [-11.142, 5.689, 18.525], [-3.336, 5.012, 18.489], [-0.896, 1.148, 18.714], [-8.977, 6.107, 19.845], [-10.849, 1.468, 19.867], [-2.102, 3.019, 19.792], [-5.615, 4.596, 19.912], [-6.522, 2.282, 19.941], [-9.892, 3.792, 19.834], [-13.327, 5.306, 19.823], [-3.105, 0.759, 19.937], [-7.752, 4.163, 21.221], [-5.298, 0.315, 21.074], [-11.144, 5.676, 21.015], [-8.686, 1.875, 21.118], [-0.934, 0.976, 21.156], [-12.066, 3.319, 21.029], [-4.435, 2.603, 21.284], [-3.441, 4.83, 20.867]]}}], "notes_on_the_results": {"notes": ["the search could add or remove atoms at the chemical potentials given, as if from a reservoir, and the interface energy includes what that gained; had the two crystals been their only source, with pure elements left over, the same cells would give 2.24 J/m², or less if those elements reacted in turn", "the valence edge is the highest level on the k-mesh, without spin–orbit coupling, so the gap and the hole barrier may be a little over this method's converged values"]}, "run_times": ["structure search with the learned potential PET-MAD (250 atoms): 1,469 s on 16 vCPUs (AMD EPYC).", "r²SCAN relaxation (250 atoms): 980 s on 16 vCPUs (Intel Xeon).", "r²SCAN single point (250 atoms): 2,629 s on 16 vCPUs (Intel Xeon)."]}